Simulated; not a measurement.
{"formula": "Ag2FeInO4", "space_group": "P-3m1", "property": "phonon spectrum", "method": {"name": "harmonic phonons by finite displacements in r²SCAN+U", "program": "The DFT code for the forces and phonopy 4.13 for the interpolation, with our own scripts for the force constants and sums", "known_error": "In our tests of r²SCAN on magnetic insulators, mostly with a U, the highest optical frequency at Γ, without any longitudinal shift, was typically 1% from the measured one and at worst 35% (17 crystals), and the entropy, which lacks the spins' part, up to 22% too low (4)."}, "notes": ["The force constants are from frozen waves at 12 distinct wavevectors, on a superlattice that is at least 10 Å across.", "In its magnetic state the force constants repeat in a cell 2 times the primitive one, in which modes are counted.", "The LO–TO splitting is from Born charges and ε∞ found by perturbation theory with PBEsol+U, on the crystal as relaxed in PBEsol+U, with a U of 3.5 eV on Fe, so the longitudinal modes and the highest frequency are less sure than the rest.", "The modes are counted in a larger cell than the crystal's primitive one, and each wave holds several of the crystal's own. So Γ, the zone's boundary and a wave that doubles the cell are here the larger cell's, and no frequency counts as the crystal's value at one of those.", "The sums over the modes are given whether or not the crystal survives to each temperature, and leave out anharmonicity, thermal expansion and the spins' part.", "An instability between the calculated wavevectors could be missed, as could a weak one to a uniform strain.", "The Debye temperature is that of a Debye spectrum with the same mean frequency, and can lie far from the usual one, which rests on the sound waves.", "The dispersion's lines are in the reciprocal axes of the conventional cell, and run from Γ up to the wave that doubles the cell in which modes are counted, so each point also has the modes that are folded onto it. A point with * is interpolated, which is least sure for the lowest branches, and can make a real mode imaginary. At ζ = 0 the longitudinal modes have their shift for that direction. The moments make some equivalent directions unlike. Each line is only one of those, and its indices don't say which.", "Wavevectors q are in the reciprocal axes of the conventional cell.", "The remaining notes are on the crystal's structure and ground state.", "In our tests on oxides, the gap in r²SCAN with a U missed measured ones by 0.5 eV on average, and was about as often too wide as too narrow.", "r²SCAN+U can choose the wrong magnetic order, or give one to a crystal that really has none."], "caution": "The crystal's structure or ground state is in some doubt; see the notes after the results.", "values": {"has_imaginary_modes": false, "highest_frequency_cm-1": 660, "dispersion_in_the_larger_cell_cm-1": {"(ζ, 0, 0)": {"ζ = 0": [0, 0, 0, 28, 28, 60, 60, 66, 68, 75, 82, 82, 83, 102, 131, 138, 154, 157, 165, 176, 183, 267, 273, 279, 290, 319, 329, 339, 339, 360, 360, 360, 367, 373, 381, 424, 435, 467, 470, 473, 522, 540, 540, 562, 580, 608, 619, 657], "ζ = 1/4*": [53, 57, 64, 66, 69, 71, 72, 74, 79, 95, 102, 126, 136, 143, 144, 160, 164, 187, 199, 218, 220, 238, 249, 275, 290, 310, 343, 347, 351, 356, 360, 407, 413, 416, 420, 442, 450, 464, 486, 498, 515, 520, 541, 548, 550, 584, 587, 621], "ζ = 1/2": [66, 66, 68, 68, 75, 75, 82, 82, 102, 102, 130, 130, 139, 139, 153, 153, 159, 159, 163, 163, 279, 279, 287, 287, 318, 318, 360, 360, 366, 366, 374, 374, 421, 421, 434, 434, 467, 467, 472, 472, 539, 539, 542, 542, 562, 562, 580, 580]}, "(ζ, ζ, 0)": {"ζ = 0": [0, 0, 0, 28, 28, 60, 60, 66, 68, 75, 82, 82, 83, 102, 131, 138, 154, 157, 165, 176, 183, 267, 279, 279, 290, 319, 326, 339, 339, 360, 360, 360, 367, 373, 380, 424, 435, 467, 469, 473, 522, 540, 540, 562, 580, 608, 619, 657], "ζ = 1/3*": [59, 64, 66, 66, 71, 74, 75, 75, 77, 104, 127, 138, 140, 140, 144, 144, 164, 211, 221, 231, 233, 241, 272, 272, 288, 323, 340, 345, 347, 351, 389, 389, 425, 425, 437, 444, 456, 471, 499, 500, 510, 525, 525, 539, 564, 564, 579, 613], "ζ = 1/2": [66, 66, 68, 68, 75, 75, 82, 82, 102, 102, 130, 130, 139, 139, 153, 153, 159, 159, 163, 163, 279, 279, 287, 287, 318, 318, 360, 360, 366, 366, 374, 374, 421, 421, 434, 434, 467, 467, 472, 472, 539, 539, 542, 542, 562, 562, 580, 580]}, "(0, 0, ζ)": {"ζ = 0": [0, 0, 0, 28, 28, 60, 60, 66, 68, 75, 81, 82, 83, 102, 131, 138, 154, 157, 165, 176, 183, 268, 272, 279, 282, 290, 319, 339, 339, 360, 360, 360, 367, 373, 380, 381, 424, 435, 467, 473, 540, 540, 562, 580, 581, 619, 646, 657], "ζ = 1/4*": [8, 8, 24, 24, 49, 64, 64, 66, 68, 75, 79, 80, 81, 104, 131, 137, 140, 152, 158, 165, 213, 264, 271, 279, 282, 291, 318, 339, 340, 358, 359, 359, 367, 375, 381, 381, 424, 434, 468, 473, 538, 539, 564, 579, 584, 620, 648, 659], "ζ = 1/2": [15, 16, 17, 18, 67, 68, 70, 70, 75, 75, 76, 80, 89, 102, 107, 131, 136, 152, 159, 165, 229, 258, 270, 279, 283, 291, 317, 340, 341, 356, 358, 358, 367, 376, 381, 381, 424, 434, 469, 472, 537, 539, 566, 578, 588, 621, 652, 660]}}, "density_of_states": {"bin_width_cm-1": 40, "percent_of_modes": [1, 17, 6, 10, 6, 4, 5, 6, 8, 6, 6, 6, 5, 7, 6, 2, 0]}, "mean_frequency_cm-1": 292, "mean_frequency_by_element_cm-1": {"Ag": 110, "Fe": 215, "In": 185, "O": 430}, "debye_temperature_of_the_mean_frequency_K": 561, "widest_gap_cm-1": 9, "branch_groups": [{"branches": 40, "range_cm-1": [0, 500], "kinetic_energy_percent": {"O": 41, "Ag": 29, "Fe": 15, "In": 15}}, {"branches": 8, "range_cm-1": [509, 660], "kinetic_energy_percent": {"O": 95}}], "zero_point_energy_meV_per_atom": 54.4, "vibrational_free_energy_meV_per_atom": {"50 K": 54, "100 K": 51, "200 K": 37, "298 K": 15, "600 K": -90, "1000 K": -287}, "vibrational_entropy_J_per_K_mol_atoms": {"50 K": 3.0, "100 K": 8.2, "200 K": 17.6, "298 K": 25.2, "600 K": 40.8, "1000 K": 53.1}, "isochoric_heat_capacity_J_per_K_mol_atoms": {"50 K": 5.3, "100 K": 10.2, "200 K": 17.1, "298 K": 20.5, "600 K": 23.6, "1000 K": 24.5}, "isochoric_specific_heat_at_298_K_J_per_g_K": 0.363, "mean_on_site_force_constant_N_per_m": {"Ag": 128, "Fe": 180, "In": 312, "O": 188}, "rms_displacement_along_one_axis_at_298_K_Å": {"Ag": 0.109, "Fe": 0.079, "In": 0.073, "O": 0.082}, "rms_displacement_along_one_axis_at_0_K_Å": {"Ag": 0.044, "Fe": 0.042, "In": 0.033, "O": 0.054}, "rms_displacement_by_axis_at_298_K_Å": {"Ag": {"c": 0.073, "perpendicular to c": 0.123}, "Fe": {"c": 0.087, "perpendicular to c": 0.075}, "In": {"c": 0.087, "perpendicular to c": 0.066}, "O": {"c": 0.078, "perpendicular to c": 0.084}}}, "structure": {"cell": {"a": 3.168, "c": 12.535}, "sites": [["Ag", "2d", "1/3", "2/3", 0.2431], ["Fe", "1a", 0, 0, 0], ["In", "1b", 0, 0, 0.5], ["O", "2d", "1/3", "2/3", 0.0772], ["O", "2d", "1/3", "2/3", 0.4097]], "relaxed_in": "r²SCAN+U (U = 2.5 eV on Fe)", "starting_structure": "a calculated one from the Open Quantum Materials Database"}, "ground_state": {"method": "r²SCAN+U", "program": "dft", "energy_above_hull_meV_per_atom": 28, "magnetic_order": "antiferromagnetic"}, "notes_on_the_results": {"notes": ["At Γ the optical modes are at 28, 28, 60, 60, 66, 68, 75, 81, 82, 83, 102, 131, 138, 154, 157, 165, 176, 183, 266, 271, 279, 282, 290, 319, 339, 339, 360, 360, 360, 367, 373, 380, 381, 424, 435, 467, 473, 522, 540, 540, 562, 580, 608, 619 and 657 cm⁻¹. That is without the field of a longitudinal wave, which raises no mode above the highest.", "On the zone's boundary, where a wave doubles the cell, the lowest mode at each point is 15 cm⁻¹ at q = (0, 0, 1/2), 54 cm⁻¹ at q = (1/4, 0, 0), 59 cm⁻¹ at q = (1/4, 0, 1/2), 66 cm⁻¹ at q = (1/4, 1/4, 0), 66 cm⁻¹ at q = (1/2, 0, 0), 66 cm⁻¹ at q = (1/2, 0, 1/2) and 67 cm⁻¹ at q = (1/4, 1/4, 1/2). The softest has 56% of its kinetic energy on In, 28% on Ag and 16% on O, and moves the atoms mostly perpendicular to c.", "The forces are those of its calculated antiferromagnetic order at 0 K.", "The remaining notes are on the crystal's structure and ground state.", "In its magnetic order, a distortion shifts atoms by up to 0.01 Å, which is averaged out in the structure that is given."]}, "run_times": {"this_property": ["r²SCAN+U single point, 163 runs (spin-polarised): from 35 s (32 atoms, 64 k-points) to 12 min (128 atoms, 16 k-points) on 16 vCPUs (AMD EPYC), summing to 10 h.", "PBEsol+U single point (32 atoms, 25 k-points, spin-polarised): 36 s on 4 vCPUs (AMD EPYC).", "PBEsol+U single point, 2 runs (32 atoms, spin-polarised): 14 s (100 k-points) and 24 s (96 k-points) on 16 vCPUs (AMD EPYC).", "PBEsol+U relaxation (32 atoms, 48 k-points, spin-polarised, 5 steps): 20 s on 16 vCPUs (AMD EPYC).", "PBEsol+U single point with band energies, 2 runs (32 atoms, 100 k-points, spin-polarised): 30 s (bands at 22 k-points) and 85 s (bands at 109 k-points) on 16 vCPUs (AMD EPYC).", "PBEsol+U DFPT permittivity and Born charges with their ground state (32 atoms, 100 k-points, further k-points of its own for the field's response, spin-polarised): 3.7 min on 16 vCPUs (AMD EPYC).", "phonopy, phonon spectrum and thermal properties from given force constants (16 atoms): 4 s on 4 vCPUs (AMD EPYC).", "phonopy, phonon density of states from given force constants (16 atoms): 3 s on 4 vCPUs (AMD EPYC).", "phonopy, phonon dispersion from given force constants (16 atoms): 2 s on 4 vCPUs (AMD EPYC).", "Together these used 170 vCPU-hours."]}}